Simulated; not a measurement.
{"formula": "NiMnS4", "space_group": "Imma", "property": "plasma frequency and Fermi velocity", "method": {"name": "r²SCAN", "program": "The DFT code and BoltzTraP2 26.3.1", "known_error": "In our tests on 28 metals, its plasma frequencies missed the measured ones by 13% in the median and were mostly too high, most of all in the magnets Fe and FeSn, at 1.7 and 2.6 times the measured."}, "notes": ["BoltzTraP2 interpolated the bands from 240 irreducible k-points. The sums over the Fermi surface are at 300 K, without spin–orbit coupling. The plasma frequency is Drude's, unscreened. All electrons are taken to have one mean free path λ, which isn't calculated. Correlations that make electrons heavier are left out.", "These are the figures of the magnetic order that is given, and can change much with that order.", "The remaining notes are on the crystal's structure and ground state.", "r²SCAN can give a metal moments that are too large, or that the real one lacks, and can choose the wrong order."], "caution": "Some of these results are doubtful; see the notes after them.", "structure": {"cell": {"a": 6.705, "b": 6.755, "c": 9.471}, "sites": [["Ni", "4a", 0, 0, 0], ["Mn", "4c", 0.25, 0.25, 0.25], ["S", "8h", 0, 0.0106, 0.2408], ["S", "8i", 0.2257, 0.25, 0.0051]], "relaxed_in": "r²SCAN", "starting_structure": "a calculated one from the Alexandria database"}, "values": {"plasma_frequency_eV": 0.62, "rms_fermi_velocity_1e5_m_per_s": 1.76, "resistivity_times_mean_free_path_1e-16_ohm_m2": 239, "lowest_plasma_frequency_eV": 0.58, "highest_plasma_frequency_eV": 0.64, "resistivity_times_mean_free_path_along_best_axis_1e-16_ohm_m2": 216, "resistivity_times_mean_free_path_along_worst_axis_1e-16_ohm_m2": 262}, "ground_state": {"method": "r²SCAN", "program": "dft", "energy_above_hull_meV_per_atom": 80, "magnetic_order": "antiferromagnetic"}, "notes_on_the_results": {"notes": ["The plasma frequency is 0.64 eV along b, 0.63 along a and 0.58 along c, with a root mean square of 0.62. On their own k-mesh, these sums have 0.084 states per eV and atom at the Fermi level.", "The resistivity times λ is 216 × 10⁻¹⁶ Ω m² along a, 243 along b and 262 along c, with a harmonic mean of 239.", "In this method it has few carriers, whose number rests on a slight overlap of the bands, so these figures are only rough.", "The remaining notes are on the crystal's structure and ground state.", "The ground state's bands, in r²SCAN, touch or overlap only slightly, and that functional can close a real gap."]}, "run_times": {"this_property": ["r²SCAN single point with band energies, 5 runs (24 atoms, 216 k-points, spin-polarised): from 40 s (bands at 240 k-points) to 3.3 min (bands at 320 k-points) on 16 vCPUs, summing to 11 min.", "BoltzTraP2, band interpolation and Boltzmann transport, 3 runs (24 atoms, 16 bands): from 2 s (45 irreducible k-points) to 3 s (240 irreducible k-points) on 4 vCPUs (AMD EPYC), summing to 8 s.", "Together these used 2.8 vCPU-hours."]}}